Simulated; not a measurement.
{"formula": "PbTe", "space_group": "Fm-3m", "property": "vacancy", "of": {"defect": "Pb vacancy", "charge": 0}, "method": {"name": "r²SCAN+rVV10 supercell, relaxed in a fixed cell", "program": "dft", "known_error": "In 25 pure metals the vacancy's energy was 0.3 eV from the measured one on average and up to 1.1 eV off, and five vacancies other than O's in compounds with a gap were 0.2 to 1.1 eV too low; no alloy or metallic compound was checked, and of magnetic compounds only two oxides, whose O vacancies were 0.3 and 0.9 eV too high."}, "notes": ["It is in a supercell of 64 atoms that repeats every 13.0 Å.", "In the compound the chemical potential of Pb is at most its element's, and wherever it is lower, the vacancy costs less by as much.", "A hybrid might put the form with bonded anions lowest, since a functional without exact exchange favours holes that are spread out. HSE with 34.5% exact exchange and spin–orbit coupling puts the Te–Te pair of CdTe's Cd vacancy 0.52 eV under the tetrahedral form (Kavanagh et al., arXiv:2103.00984).", "This functional tends to spread holes that may really be localised, with a distortion and a deep level, and no starting structure was made to localise a single one.", "Only the neutral defect was calculated, though in a crystal with a gap a charged one may cost less.", "The values leave out spin–orbit coupling.", "The remaining notes are on the crystal's structure and ground state.", "The ground state's two gaps alone don't show whether spin–orbit coupling has inverted the bands.", "Without spin–orbit coupling, the gap in r²SCAN+rVV10 of a compound of Pb, Bi or Po can be far wider than the real one, as it is in PbTe and Bi₂Te₃.", "With spin–orbit coupling a gap in r²SCAN+rVV10 is usually too narrow, unless the bands are inverted, so it needn't be nearer the real one than the gap without."], "caution": "Some of these results are doubtful; see the notes after them.", "structure": {"cell": {"a": 6.491}, "sites": [["Pb", "4a", 0, 0, 0], ["Te", "4b", 0.5, 0.5, 0.5]], "relaxed_in": "r²SCAN+rVV10", "starting_structure": "a calculated one from the Materials Project"}, "values": {"formation_energy_with_its_atom_put_in_its_element_eV": 2.12, "the_same_with_no_atom_moved_eV": 2.29, "element_as": "fcc Pb (space group Fm-3m)", "change_of_net_moment_muB": 0.0}, "ground_state": {"method": "r²SCAN+rVV10", "program": "dft", "energy_above_hull_meV_per_atom": 0, "magnetic_order": "none"}, "notes_on_the_results": {"notes": ["Relaxing moves the nearest atoms: 6 Te by 0.01 Å outwards.", "The crystal's gap in r²SCAN+rVV10 is 1.02 eV, and the vacancy leaves 2.0 holes in the valence band or near it. Electrons or holes crowd the band of so small a cell, and an estimate of that, 0.37 eV, has been taken off the energy. Even so, the vacancy's energy can lie 0.5 eV from a lone one's.", "A learned potential (PET-OMat) gave DFT its first guess, and found no other low minimum by pushing the atoms around this vacancy. A further starting structure for DFT had a new bond between two of the vacancy's anions. That gave no clearly lower form. Also relaxed: the same site from a starting structure with bonded anions, 0.41 eV higher (its largest move is Te's 0.94 Å and its shortest new contact is Te–Te at 2.81 Å).", "The remaining notes are on the crystal's structure and ground state.", "The crystal's relaxation moved far from the starting structure.", "The crystal's relaxation began in space group Pnma with 8 atoms in the primitive cell, and ended within 0.03 Å of the higher symmetry of space group Fm-3m."]}, "run_times": {"this_property": ["The learned potential PET-OMat, relaxations of a supercell with a vacancy (63 atoms, 1 defect position): 39 s on 16 vCPUs (AMD EPYC).", "r²SCAN+rVV10 relaxation in a fixed cell, 3 runs (4 k-points): from 26 s (64 atoms, 4 steps) to 63 s (63 atoms, 8 steps) on 16 vCPUs (AMD EPYC), summing to 2.1 min.", "r²SCAN+rVV10 single point, 5 runs (63 atoms): from 33 s (3×3×3 k-mesh) to 52 s (4 k-points, spin-polarised) on 16 vCPUs (AMD EPYC), summing to 3.7 min.", "r²SCAN+rVV10 single point, 3 runs: from 3 s (2 atoms, 128 k-points) to 33 s (63 atoms, 4 k-points) on 4 vCPUs, summing to 42 s.", "Together these used 1.8 vCPU-hours.", "Its runs, timed or not, include those on the perfect crystal, but not any shared ones behind its element's energy."]}}